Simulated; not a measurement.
{"formula": "Ga3AlP4", "space_group": "I-42m", "property": "Raman spectrum", "method": {"name": "harmonic modes at Γ, from force constants, Born charges and Raman tensors by perturbation theory in r²SCAN, with Placzek's formula for a powder's areas at 532 nm and 300 K, off resonance", "program": "The DFT code, with our own scripts for the modes, their symmetries and their areas", "known_error": "In our tests on 40 insulators, half of 110 measured Raman lines were met within 1.4%, and nine in ten within 7%; the line of largest area was the one that is measured strongest in 8 of 10 crystals (whose spectra we took from memory), and no efficiency was set against a measured one."}, "notes": ["Strongest means of largest area. Widths aren't calculated, and a narrow line may stand taller.", "Only a few kinds of bond are examined in naming a mode's motion, so it may also stretch others.", "The remaining notes are on the crystal's structure and ground state.", "The gap in r²SCAN is typically 20 to 30% too narrow, by our tests."], "caution": "Some of these results are doubtful; see the notes after them.", "values": {"lines_allowed_by_symmetry": 14, "strongest_line_cm-1": 353, "strongest_line_percent_of_area": 45, "strongest_line_efficiency_1e-9_per_cm_per_sr": 320, "total_efficiency_1e-9_per_cm_per_sr": 720, "lines": [{"frequency_cm-1": 115, "symmetry": "E", "area_percent_of_strongest": 2, "kinetic_energy_and_motion": "Ga 73%, P 21%"}, {"frequency_cm-1": 126, "symmetry": "B1", "area_percent_of_strongest": "<1", "kinetic_energy_and_motion": "Ga 87%"}, {"frequency_cm-1": 152, "symmetry": "B2", "area_percent_of_strongest": "<1", "kinetic_energy_and_motion": "Ga 58%, Al 21%, P 20%"}, {"frequency_cm-1": 161, "symmetry": "E", "area_percent_of_strongest": 5, "kinetic_energy_and_motion": "Ga 68%, P 22%"}, {"frequency_cm-1": 249, "symmetry": "E", "area_percent_of_strongest": "<1", "kinetic_energy_and_motion": "Ga 57%, Al 25%, P 18%"}, {"frequency_cm-1": 285, "symmetry": "B2", "area_percent_of_strongest": 2, "kinetic_energy_and_motion": "Ga 62%, Al 21%, P 17%"}, {"frequency_cm-1": 333, "symmetry": "A1", "area_percent_of_strongest": 13, "kinetic_energy_and_motion": "P 100%"}, {"frequency_cm-1": 353, "symmetry": "E", "area_percent_of_strongest": 100, "kinetic_energy_and_motion": "P 75%, Ga 25%; stretches Ga–P"}, {"frequency_cm-1": 356, "symmetry": "E", "area_percent_of_strongest": 24, "kinetic_energy_and_motion": "P 82%, Ga 18%; stretches Ga–P"}, {"frequency_cm-1": 367, "symmetry": "A1", "area_percent_of_strongest": 16, "kinetic_energy_and_motion": "P 100%"}, {"frequency_cm-1": 369, "symmetry": "B2", "area_percent_of_strongest": 36, "kinetic_energy_and_motion": "P 75%, Ga 22%; stretches Ga–P"}, {"frequency_cm-1": 387, "symmetry": "B1", "area_percent_of_strongest": 4, "kinetic_energy_and_motion": "P 87%; stretches Ga–P"}, {"frequency_cm-1": 428, "symmetry": "E", "area_percent_of_strongest": 14, "kinetic_energy_and_motion": "Al 51%, P 48%; stretches Al–P"}, {"frequency_cm-1": 445, "symmetry": "B2", "area_percent_of_strongest": 6, "kinetic_energy_and_motion": "P 53%, Al 47%; stretches Al–P"}], "optical_modes_by_where_symmetry_allows_them": {"Raman": "2A1 + 2B1", "Raman and infrared": "4B2 + 6E", "neither Raman nor infrared": "A2"}, "mean_electronic_permittivity": 8.82}, "structure": {"cell": {"a": 5.459, "c": 10.918}, "sites": [["Ga", "2a", 0, 0, 0], ["Ga", "4d", 0, 0.5, 0.25], ["Al", "2b", 0, 0, 0.5], ["P", "8i", 0.2503, 0.2503, 0.375]], "relaxed_in": "r²SCAN", "starting_structure": "a calculated one from the Alexandria database"}, "ground_state": {"method": "r²SCAN", "program": "dft", "energy_above_hull_meV_per_atom": 3, "magnetic_order": "none"}, "notes_on_the_results": {"notes": ["With a least direct gap of only 1.93 eV in r²SCAN, the Raman strengths are rough, and in our test a gap of 1.2 eV gave ZnO the wrong strongest line. They grow fast as a gap narrows, so any error in the gap shows in them, and a laser of 2.33 eV that is near the real gap, or above it, gives other strengths, by resonance.", "Polar modes are given at their transverse frequencies, with only the Raman area that is scattered within about 15 cm⁻¹ of those. Their longitudinal and oblique waves scatter at other frequencies, up to 463 cm⁻¹, and are left out of the lines, the total and the shares.", "A separate calculation of its harmonic spectrum, by frozen waves, found no imaginary mode at its own wavevectors."]}, "run_times": {"this_property": ["r²SCAN DFPT Γ-point phonons, permittivity and Born charges with their ground state (8 atoms, 5×5×5 k-mesh, further k-points of its own for the field's response): 97 s on 4 vCPUs (Intel Xeon Platinum 8259CL).", "r²SCAN DFPT Raman tensors and χ⁽²⁾ with their ground state (8 atoms, 5×5×5 k-mesh, 8×8×8 k-mesh for the density and further k-points of its own for the field's response): 83 s on 16 vCPUs (AMD EPYC).", "Together these used 29 vCPU-minutes."]}}